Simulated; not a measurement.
{"formula": "PaVCo2H6", "space_group": "R-3m", "property": "plasma frequency and Fermi velocity", "method": {"name": "r²SCAN", "program": "The DFT code and BoltzTraP2 26.3.1", "known_error": "In our tests on 28 metals, its plasma frequencies missed the measured ones by 13% in the median and were mostly too high, most of all in the magnets Fe and FeSn, at 1.7 and 2.6 times the measured."}, "notes": ["BoltzTraP2 interpolated the bands from 786 irreducible k-points. The sums over the Fermi surface are at 300 K, without spin–orbit coupling. The plasma frequency is Drude's, unscreened. All electrons are taken to have one mean free path λ, which isn't calculated. Correlations that make electrons heavier are left out.", "In reality an actinide's 5f bands are much changed by spin–orbit coupling and by correlation, which are left out, so these figures are only a rough guide wherever those bands reach the Fermi level.", "These are the figures of the magnetic order that is given, and can change much with that order.", "The remaining notes are on the crystal's structure and ground state.", "Few compounds of Pa have been made, so a missing competing phase is likelier than usual.", "DFT can miss strong correlation in the 5f bands of protactinium, so the real states at the Fermi level may be quite different.", "r²SCAN can give a metal moments that are too large, or that the real one lacks, and can choose the wrong order."], "structure": {"cell": {"a": 4.318, "c": 14.578}, "sites": [["Pa", "3a", 0, 0, 0], ["V", "3b", 0, 0, 0.5], ["Co", "6c", 0, 0, 0.2038], ["H", "18h", 0.1553, 0.8447, 0.4001]], "relaxed_in": "r²SCAN", "starting_structure": "a calculated one from the Alexandria database"}, "values": {"plasma_frequency_eV": 1.6, "rms_fermi_velocity_1e5_m_per_s": 1.96, "resistivity_times_mean_free_path_1e-16_ohm_m2": 40.7, "lowest_plasma_frequency_eV": 1.25, "highest_plasma_frequency_eV": 1.75, "resistivity_times_mean_free_path_along_best_axis_1e-16_ohm_m2": 34.8, "resistivity_times_mean_free_path_along_worst_axis_1e-16_ohm_m2": 62.2, "spin_polarisation_of_current_percent": 95}, "ground_state": {"method": "r²SCAN", "program": "dft", "energy_above_hull_meV_per_atom": 0, "magnetic_order": "ferromagnetic"}, "notes_on_the_results": {"notes": ["The plasma frequency is 1.75 eV in the ab plane and 1.25 along c, with a root mean square of 1.60.", "The resistivity times λ is 34.8 × 10⁻¹⁶ Ω m² in the ab plane and 62.2 along c, with a harmonic mean of 40.7.", "The mean plasma frequency is 1.58 eV for the majority spin and 0.26 eV for the minority spin, which add in squares. In these sums the two spins have 0.17 and 0.03 states per eV and atom, with root-mean-square velocities of 2.07 and 0.90 × 10⁵ m/s. With one relaxation time, the current's spin polarisation is 95%, in favour of the majority spin."]}, "run_times": {"this_property": ["r²SCAN single point with band energies, 5 runs (10 atoms, 1,600 k-points, spin-polarised): from 10 s (bands at 146 k-points) to 23 s (bands at 320 k-points) on 16 vCPUs, summing to 87 s.", "BoltzTraP2, band interpolation and Boltzmann transport, 3 runs (10 atoms, 6 bands): from 7 s (146 irreducible k-points) to 8 s (786 irreducible k-points) on 4 vCPUs (AMD EPYC), summing to 22 s.", "Together these used 25 vCPU-minutes."]}}